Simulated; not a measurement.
{"formula": "Ba10Bi3Sb3", "space_group": "P-62m", "property": "a calculation that gave no result", "of": {"calculation": "the spins' linear response", "settings": {"transition": "Curie", "functional": "r2SCAN"}}, "method": {"name": "the spins' linear response, for the crystal as relaxed in r²SCAN+rVV10", "program": "dft"}, "notes": ["The remaining notes are on the crystal's structure and ground state.", "Without spin–orbit coupling, the gap in r²SCAN+rVV10 of a compound of Pb, Bi or Po can be far wider than the real one, as it is in PbTe and Bi₂Te₃.", "r²SCAN+rVV10 can choose the wrong magnetic order, or give one to a crystal that really has none."], "caution": "The crystal's structure or ground state is in some doubt; see the notes after the results.", "structure": {"cell": {"a": 10.122, "c": 7.797}, "sites": [["Ba", "3f", 0.2548, 0, 0], ["Ba", "3g", 0.7447, 0, 0.5], ["Ba", "4h", "1/3", "2/3", 0.2531], ["Bi", "3f", 0.609, 0, 0], ["Sb", "3g", 0.3903, 0, 0.5]], "relaxed_in": "r²SCAN+rVV10", "starting_structure": "a calculated one from the Alexandria database"}, "ground_state": {"method": "r²SCAN+rVV10", "program": "dft", "energy_above_hull_meV_per_atom": 1, "magnetic_order": "ferromagnetic", "kind_of_order_is_decided_in_this_method": false}, "notes_on_the_results": {"notes": ["The calculation in r²SCAN gave no ordering temperature. The response couldn't be completed, as happens where a moment dies on the finer mesh or the state is unstable, so there are no values.", "The remaining notes are on the crystal's structure and ground state.", "The magnetic order is undecided, since a rougher run with opposed spins, which are slight within the atomic spheres, ended near or below parallel spins and wasn't followed up."]}, "run_times": {"this_calculation": ["r²SCAN single point (16 atoms, 36 k-points, spin-polarised, light settings): 27 s on 4 vCPUs (AMD EPYC).", "r²SCAN single point with exchange couplings, stopped by an error (16 atoms, 80 k-points, spin-polarised): 6.7 min on 16 vCPUs (AMD EPYC).", "Together these used 1.8 vCPU-hours."]}}